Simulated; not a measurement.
{"formula": "YOF", "space_group": "R-3m", "property": "point defect", "of": {"defect": "interstitial Mo"}, "method": {"name": "DD-RSH-CAM supercell at one k-point, with the atoms relaxed from where r²SCAN left them after a search in PBEsol, and corrected for its size, with r²SCAN's changes of energy in a larger supercell of 132 atoms", "program": "VASP 6.6.1, with our DFT code for the band gap and the permittivities, and pydefect 0.10.1 for the correction", "known_error": "Only four levels of V to Ni in semiconductors were checked, which were 0.5 eV from measured ones on average and up to 1.2; those tests had no larger supercell, no relaxation in the hybrid and no 4d or 5d guest. This method failed a later check on impurities of many sorts, though it would have passed without the cases in Ge. It missed 6 of 24 measured levels, and we allowed at most a fifth. With each missed one put at a band edge, it was off by 19% of the gap on average, and a guess of mid-gap by 28%. That leaves out 82 more, which it hadn't settled or hadn't been run for. Of the 17 in hosts other than Ge it missed 3, and was off by 14%, against that guess's 25%."}, "notes": ["Charges from +6 to 0 were calculated, in a supercell of 66 atoms whose images lie 10.0 Å apart. There, at one mean-value k-point, away from Γ, VASP relaxed 21 defect structures with PBEsol, and then, with r²SCAN, the best at each charge that the defect held. A relaxation stops, often at its first step in the second functional, once it is predicted to gain under 4 meV more in the first or 8 meV in the second, and that gain is counted. One that runs out of steps may have up to 50 meV left. The size correction (after Kumagai and Oba) uses a static permittivity of 11.7 to 12.5 by axis.", "Each charge's spin was chosen at a k-point that splits degenerate levels, and in PBEsol unless another came close there, so a higher one may be the true one. Only its likeliest places were calculated, so a lower one may have been missed. Only the nearest neighbours are listed, so longer bonds may be left out.", "The remaining notes are on the crystal's structure and ground state.", "The gap in r²SCAN is typically 20 to 30% too narrow, by our tests."], "caution": "Some of these results are doubtful; see the notes after them.", "structure": {"cell": {"a": 3.797, "c": 18.905}, "sites": [["Y", "6c", 0, 0, 0.2415], ["O", "6c", 0, 0, 0.1213], ["F", "6c", 0, 0, 0.3696]], "relaxed_in": "r²SCAN", "starting_structure": "a measured one from the Crystallography Open Database"}, "values": {"host_band_gap_eV": 8.54, "stable_charges": [6, 5, 4, 3, 2, 1, 0], "further_charges_may_be_stable": true, "transition_levels": [{"charges": "+6/+5", "above_valence_band_eV": 1.54, "below_conduction_band_eV": 6.99}, {"charges": "+5/+4", "above_valence_band_eV": 2.15, "below_conduction_band_eV": 6.39}, {"charges": "+4/+3", "above_valence_band_eV": 3.21, "below_conduction_band_eV": 5.32}, {"charges": "+3/+2", "above_valence_band_eV": 3.42, "below_conduction_band_eV": 5.11}, {"charges": "+2/+1", "above_valence_band_eV": 5.37, "below_conduction_band_eV": 3.17}, {"charges": "+1/0", "above_valence_band_eV": 6.93, "below_conduction_band_eV": 1.61}], "capture_of_a_carrier": {"charge_before": 3, "captures": "electron", "zero_phonon_line_eV": 5.11, "relaxation_energy_eV": 1.04, "mean_phonon_energy_meV": 63, "huang_rhys_factor": 16.6, "classical_barrier_to_nonradiative_capture_eV": 3.97, "emission_peak_if_radiative_eV": 4.07, "emission_width_at_300_K_eV": 0.66}}, "ground_state": {"method": "r²SCAN", "program": "our DFT code", "energy_above_hull_meV_per_atom": 0, "magnetic_order": "none"}, "notes_on_the_results": {"notes": ["VASP then relaxed the perfect cell and seven of the defect's structures in DD-RSH-CAM, on the same lattice. The perfect cell's atoms moved by up to 0.02 Å, which gained 0.03 eV, and the defect's structures were given the same moves beforehand. The valence-band top is the perfect cell's highest level, moved by r²SCAN's step from its k-point to the true top, and the gap of 8.5 eV is DD-RSH-CAM's by our DFT code. DD-RSH-CAM's share of exact exchange falls from 100% at short range to 31% at long range, which is the inverse of the crystal's electronic permittivity, and is half way between at 0.3 Å.", "With r²SCAN, VASP also relaxed the states that are stable or nearly so in a larger supercell, of 132 atoms whose images lie 12.8 Å apart, and corrected them likewise. That changed their energies by −0.89 eV at +6, −0.51 eV at +5, −0.36 eV at +4, −0.27 eV at +3, −0.12 eV at +2, 0.00 eV at +1 and +0.03 eV at 0. DD-RSH-CAM wasn't run in that cell, and its energies at those charges are given the same changes. A still larger cell might move a level by up to as much again, either way.", "As the Fermi level rises through the gap, the defect's charge goes from +6 to +5, then +4, then +3, then +2, then +1, then 0. (+6/+5) lies 1.54 eV above the valence-band top and 6.99 eV below the conduction-band bottom. (+5/+4) lies 2.15 eV above the valence-band top and 6.39 eV below the conduction-band bottom. (+4/+3) lies 3.21 eV above the valence-band top and 5.32 eV below the conduction-band bottom. (+3/+2) lies 3.42 eV above the valence-band top and 5.11 eV below the conduction-band bottom. (+2/+1) lies 5.37 eV above the valence-band top and 3.17 eV below the conduction-band bottom. (+1/0) lies 6.93 eV above the valence-band top and 1.61 eV below the conduction-band bottom. No negative state was found to be stable in the gap.", "Counting from the valence-band top, the study from r²SCAN's energies, in HSE06's gap of 6.6 eV, has (+6/+5) at 0.81 eV; (+5/+4) at 0.90 eV; (+4/+3) at 1.90 eV; (+3/+2) at 2.22 eV; (+2/+1) at 4.01 eV; (+1/0) at 5.44 eV. That puts (+6/+5) 5.83 eV, (+5/+4) 5.74 eV, (+4/+3) 4.74 eV, (+3/+2) 4.43 eV, (+2/+1) 2.63 eV and (+1/0) 1.20 eV below HSE06's conduction-band bottom.", "At a charge of +4, with two unpaired electrons and 86% of the atoms' spin on one Mo, it has 6 O at 2.03 to 2.10 Å and 1 F at 2.11 Å. At a charge of +3, with one unpaired electron and 89% of the atoms' spin on one Mo, it has 6 O at 2.18 Å and 2 F at 2.25 Å. At a charge of +5, with one unpaired electron and 81% of the atoms' spin on one Mo, it has 6 O at 1.86 to 2.02 Å. At a charge of +2, it has 6 O at 2.23 Å and 2 F at 2.28 Å. At a charge of +6, it has 6 O at 1.89 Å.", "The defect's own relaxation in DD-RSH-CAM gained 0.27 eV at +6, 0.20 eV at +5, 0.09 eV at +4, 0.04 eV at +3, 0.02 eV at +2, 0.02 eV at +1 and 0.04 eV at 0.", "At a charge of +3 the defect can capture an electron from the conduction-band bottom, which frees 5.11 eV. The atoms then move, by 1.4 amu^½ Å in mass-weighted distance, and give 1.04 eV to phonons, so the emission peaks at 4.07 eV. Of that relaxation, 0.49 eV is the correction for the cell's size, mostly for the ions' polarisation beyond it. The motion and its forces are only those within the cell. By the forces that set off that motion, the phonons' mean energy is 63 meV, and so the Huang–Rhys factor is 17. That makes the band 0.60 eV wide at half its height in the cold, and 0.66 eV at 300 K. The two states' parabolas cross 4.0 eV up, which is the classical barrier to capture without light. Any error in DD-RSH-CAM's gap passes into these energies. Stiff modes rule the phonons' mean energy, so the Huang–Rhys factor is a lower bound. This isn't the light of a transition within Mo's own d or f shells, which wasn't calculated. This hybrid's light wasn't checked against measurement.", "Where Mo has a partly filled d or f shell, its levels are less sure, since its starting structures and spins come from semilocal functionals, and a hybrid too can misplace such a shell. No run was made at a negative charge, since the search stops where PBEsol shows no level of the defect's own for more electrons, so such a state isn't ruled out. At a charge of +6 the correction for the cell's size is 8.0 eV. It takes the charge as a point, and hasn't been tested here at so high a charge, so what rests on that state is less sure than usual.", "The charge +3 is stable by only 0.10 eV, which is within this method's error, so it may not be stable at all. In the study in r²SCAN, the last hole at a charge of +6 and +5 is bound hardly more deeply, if at all, than one that traps itself in the perfect crystal, which gains 0.97 eV with its self-interaction avoided. So it may belong or pass to the host, and those charges may not be stable. In our tests on nine oxides of Zn, Cd or main-group metals, DD-RSH-CAM's gap was always wider than the measured one, by 0.7 eV on average. So this gap may be too wide, and levels may lie nearer one edge or both than is given.", "The functionals r²SCAN, HSE06 and DD-RSH-CAM agree that this defect can turn positive (a donor level), and that it is stable at a charge of +6, +5, +4, +3, +2, +1 and 0. A level counts here however deep it is, and needn't dope the crystal. Further charges may be stable in each. Of the levels that can be compared, (+5/+4) differs most: r²SCAN, HSE06 and DD-RSH-CAM put it 14%, 15% and 25% of the way up their gaps, and differ by 11% of the gap. These results aren't independent: each hybrid starts from r²SCAN's structures and spins and tries no other charge, and r²SCAN takes HSE06's band edges.", "Across a series of dopants between the atoms in this crystal, r²SCAN, HSE06 and DD-RSH-CAM mostly agree on the trend of the levels that all three give as values. Among 5 dopants, 20 pairs of those levels have the same charges and lie at least 5% of the gap apart in some functional, and all three put 18 of these pairs in the same order. That leaves out any level that one of them doesn't settle, on which they may agree less. On whether a dopant can turn positive, negative, both or neither anywhere in the gap, they agree for 5 of the 5 whose stable charges all three give."]}, "run_times": {"this_property": ["Our DFT code, r²SCAN DFPT permittivity and Born charges with their ground state (6 atoms, 108 k-points, further k-points of its own for the field's response): 13 s on 4 vCPUs (Intel Xeon Platinum 8375C).", "Our DFT code, RPA@r²SCAN dielectric matrix at one q-point with its ground state (6 atoms, 4 k-points, 706 empty bands, 150 eV screening cutoff): 6 s on 4 vCPUs (Intel Xeon).", "Our DFT code, DD-RSH-CAM single point (6 atoms, 64 k-points): 18 s on 16 vCPUs (AMD EPYC).", "Our DFT code, DD-RSH-CAM's screened stand-in single point with band energies (6 atoms, 64 k-points, bands at 4 k-points): 10 s on 16 vCPUs (AMD EPYC).", "Our DFT code, r²SCAN single point (6 atoms, 108 k-points): 3 s on 4 vCPUs (AMD EPYC).", "Our DFT code, HSE06 single point with band energies (6 atoms, 64 k-points, bands at 4 k-points): 24 s on 16 vCPUs (Intel Xeon).", "Our DFT code, r²SCAN single point with band energies (6 atoms, 256 k-points, bands at 4 k-points): 3 s on 4 vCPUs (AMD EPYC).", "Our DFT code, r²SCAN DFPT Γ-point phonons, permittivity and Born charges with their ground state (6 atoms, 108 k-points, further k-points of its own for the field's response): 9 s on 4 vCPUs (AMD EPYC).", "pydefect, finite-size charge corrections, 39 runs: 2 to 3 s each on 4 vCPUs, summing to 89 s.", "Its runs, timed or not, include those on the perfect crystal, and the semilocal search for the defect's structures."]}}